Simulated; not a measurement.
{"formula": "Ba2Lu2O5", "space_group": "Ima2", "property": "elastic stiffness", "method": {"name": "r²SCAN, from the stresses under strains of about 1% with the atoms relaxed, at 0 K", "program": "dft", "known_error": "In our tests of r²SCAN on semiconductors and insulators without moments, the bulk modulus was typically 6% from the measured one (167 crystals), and the shear modulus 4%, mostly too high (57)."}, "notes": ["The constants are the independent ones, in Voigt's notation, with x along a and y in the plane of a and b.", "The first three moduli are a polycrystal's, as Hill's means of Reuss's and Voigt's bounds, and they give the sound speeds and the Debye temperature. The hydrostatic bulk modulus is a single crystal's, in the limit of zero pressure. The minimum conductivity is Cahill's estimate of what vibrations alone would carry in the same solid fully disordered, at high temperature, and isn't the crystal's.", "An elastically stable crystal can still have unstable vibrations.", "The remaining notes are on the crystal's structure and ground state.", "The gap in r²SCAN is typically 20 to 30% too narrow, by our tests."], "caution": "The crystal's structure or ground state is in some doubt; see the notes after the results.", "structure": {"cell": {"a": 16.55, "b": 6.312, "c": 6.132}, "sites": [["Ba", "8c", 0.1071, 0.0222, 0], ["Lu", "4a", 0, 0, 0.4933], ["Lu", "4b", 0.25, 0.5691, 0.0316], ["O", "4b", 0.25, 0.6412, 0.3651], ["O", "8c", 0.0113, 0.7456, 0.2461], ["O", "8c", 0.1373, 0.0642, 0.4721]], "relaxed_in": "r²SCAN", "starting_structure": "a calculated one from the Open Quantum Materials Database"}, "values": {"bulk_modulus_GPa": 97.9, "shear_modulus_GPa": 47.4, "young_modulus_GPa": 122, "poisson_ratio": 0.29, "elastically_stable": true, "elastic_constants_GPa": {"C11": 147, "C12": 78.2, "C13": 65.0, "C22": 167, "C23": 59.8, "C33": 162, "C44": 51.4, "C55": 47.0, "C66": 49.2}, "density_g_per_cm3": 7.31, "hydrostatic_bulk_modulus_GPa": 97.8, "bulk_modulus_bounds_GPa": [97.8, 98.0], "shear_modulus_bounds_GPa": [47.1, 47.7], "universal_anisotropy_index": 0.07, "bulk_over_shear_modulus": 2.07, "young_moduli_along_x_y_z_GPa": [101, 121, 128], "linear_compressibilities_along_x_y_z_per_TPa": [3.59, 3.01, 3.63], "longitudinal_sound_speed_km_per_s": 4.7, "transverse_sound_speed_km_per_s": 2.55, "mean_sound_speed_km_per_s": 2.84, "debye_temperature_K": 324, "minimum_lattice_thermal_conductivity_W_per_m_K": 0.8}, "ground_state": {"method": "r²SCAN", "program": "dft", "energy_above_hull_meV_per_atom": 36, "magnetic_order": "none"}, "notes_on_the_results": {"notes": ["The remaining notes are on the crystal's structure and ground state.", "Another structure of this formula, one built by analogy in space group Pbam, lies 6 meV per atom below the crystal."]}, "run_times": {"this_property": ["r²SCAN relaxation in a fixed cell for the elastic constants, 7 runs (18 atoms, 64 k-points): from 27 s (1 step) to 2.6 min (5 steps) on 4 vCPUs, summing to 10 min."]}}